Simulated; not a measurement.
{"property": "core-level binding energies and their shifts (XPS)", "surface": "bare Mo(110)", "species": "BCl3 (boron trichloride), after a reaction on the surface. It is split into BCl (bonded to the surface's Mo) and 2 × Cl (bonded to the surface's Mo). Within the adsorbate 2 B–Cl bonds opened.", "structure_from": "r²SCAN+rVV10 in our DFT code relaxed it, after a search with a learned potential. That search was for the whole adsorbate and met this product on the way, so other products may lie lower, and the barrier to it wasn't calculated. In that functional it lies at -4.83 eV from the clean slab and the free adsorbate.", "series": ["Core levels of the products of the adsorption of chlorinating gases on bare Mo(110), changing the gas", "Core levels of the products of the adsorption of compounds of B on bare Mo(110), changing the ligands", "Core levels of the products of the adsorption of the compounds MCl3 on bare Mo(110), changing the central atom M", "Core levels of the products of the adsorption of BCl3 on the close-packed faces of bare metals, changing the metal", "Core levels of the products of the adsorption of BCl3 on the metals, nitrides and oxides that meet in selective deposition, changing the surface"], "slab": "The slab was cut from the bulk crystal, with 4 atomic layers. The lowest 2 are held at the bulk's places. Here its cell has 64 Mo, B and 3 Cl in all, on 1.12 nm², which makes 0.89 of the added species per nm².", "definition": "A binding energy is the energy that takes one electron out of that atom's core shell, with the other electrons relaxed and the nuclei held, as in the main line of an X-ray photoelectron spectrum (XPS). It counts from the Fermi level. For a shift from a gas, the clean face's work function is added. A shift is this line less the other, so that a positive one is a higher binding energy. Its initial-state part is the change in the depth of the shell's Kohn–Sham level without a hole, and its final-state part is the rest, which is negative where the hole is better screened. Satellites, multiplets and vibrations are left out.", "method": "Plane-wave PAW DFT in VASP 6.6.1, in r²SCAN, RPBE and PBEsol, all on that one structure, with a cutoff of 450 eV, real-space projectors, Gaussian smearing of 0.15 eV, a Γ-centred 3×3 mesh, and the Coulomb kernel cut off across the vacuum. The PAW files are Mo_sv, B and Cl_GW. Each energy is the difference of two self-consistent total energies, with and without the hole (ΔSCF). The hole is spherical and has no spin, and the rest of the core is frozen. The runs have no spin. The electron goes to the Fermi level. Our own classical correction, for a charge and its mirror image with the calculated dipole, takes out the repulsion of the hole's periodic images. Charges are Bader's, from critic2, and count the hole's own. They're only a rough guide to a shift, since a hole makes its atom's basin swell, and the border between two atoms of one element moves easily. So a species' gain of Bader electrons overstates what the hole draws from the slab, most of all where its atom is bonded to the surface. A bond here is a distance within about 0.4 Å of the sum of two covalent radii.", "scale": "The calculation gives only differences, so each functional is made to match one measured line of each element, which no shift depends on: B 1s at 199.98 eV in BCl3 gas (as given by Beach, 1985); Cl 2p3/2 at 207.39 eV in HCl gas (as given by Beach, 1985); Mo 3d5/2 at 227.9 eV from the Fermi level in molybdenum (as given by the X-Ray Data Booklet).", "known_errors": "Our lab check was on faces of metals, clean and with atoms or small molecules. r²SCAN missed 19 measured shifts of the substrate's own top atoms by 0.07 eV on average, or 20% of their mean size (RPBE by 0.06 eV and PBEsol by 0.06 eV), and by 0.1 at most, and had the right sign in 15 of the 15 of 0.2 eV or more. It missed 34 binding energies by 0.20 eV on average, or 0.05% (RPBE by 0.26 eV and PBEsol by 0.27 eV), and by 0.7 at most. In a change of those from one species or surface to another it missed by 0.29 eV, or 23% of the changes' mean size. That met our own marks. It had no case like this one, with such a species on this sort of substrate, so these values' errors may be larger. On the molecules by which we chose the PAW files, r²SCAN's shifts differed on average from those of all-electron PySCF, whose whole core relaxes, by 0.10 eV for B (3%; 5 molecules; 0.12 eV in the final-state part alone), 0.09 eV for Cl (3%; 7 molecules; 0.03 eV in the final-state part alone) and 0.17 eV for Mo (3%; 4 molecules; 0.04 eV in the final-state part alone). In tests on Al, Cu or Ru, a line moved by 0.02 eV on average and 0.07 at most with the holes twice as far apart, at the same coverage (6 holes, in PBEsol); by 0.01 eV on average and 0.02 at most with a finer k-mesh (6 holes, in PBEsol); by 0.04 eV on average and 0.14 at most with a cutoff of 600 eV and exact projectors (6 holes, in r²SCAN). At the top of a tall species the holes' distance moved one by 0.11 eV. No thicker slab of a metal was tested. No shift of a surface species from a free molecule was checked against measurements, and such a one also has the error of the face's vacuum level. The lines are for this coverage, and include the field of the species in the other cells. In three PBEsol tests outside metals, a quarter of the coverage moved a line by 0.14 to 0.37 eV, or 14 to 27% of the species' change to the vacuum level. A line also depends on its structure: bonds 0.02 Å shorter moved one molecule's Hf 4f by 0.22 eV.", "substrate": {"about": "Its own lines are of a hole in a supercell of 64 atoms of the bulk crystal, at the slab's calculated lattice. The scales' crystals have lattices of their own, so even a pure metal's line can differ a little from the one that sets its scale.", "binding_energy_eV": {"Mo 3d5/2": {"r²SCAN": 227.9, "RPBE": 227.9, "PBEsol": 227.9}}, "clean_face's_work_function_eV": {"r²SCAN": 4.63, "RPBE": 4.45, "PBEsol": 4.74}, "work_function_with_the_species_in_r²SCAN_eV": 4.8}, "lines": [{"line": "B 1s", "atom": "B1", "which_is": "B in BCl, bonded to Cl, and to 4 Mo of the surface", "atoms_like_it_with_itself": 1, "bond_lengths_ang": {"Cl": [1.77], "surface Mo": [2.19, 2.19, 2.53, 2.58]}, "height_over_the_clean_face's_outermost_heavy_atom_ang": 1.5, "binding_energy_eV": {"r²SCAN": 188.39, "RPBE": 188.81, "PBEsol": 188.85}, "shifts": [{"from": "free BCl3's B bonded to 3 Cl", "eV": {"r²SCAN": -6.96, "RPBE": -6.72, "PBEsol": -6.39}, "initial-state_part_in_r²SCAN_eV": -3.01, "final-state_part_in_r²SCAN_eV": -3.95}], "in_r²SCAN": {"bader_charge_without_and_with_the_hole_e": [0.12, -0.73], "species'_gain_of_bader_electrons_with_the_hole": 1.39, "correction_for_the_hole's_images_already_included_eV": 0.0}}, {"line": "Cl 2p3/2", "atom": "Cl2", "which_is": "Cl, bonded to 3 Mo of the surface", "atoms_like_it_with_itself": 2, "bond_lengths_ang": {"surface Mo": [2.5, 2.53, 2.56]}, "height_over_the_clean_face's_outermost_heavy_atom_ang": 1.9, "binding_energy_eV": {"r²SCAN": 199.36, "RPBE": 199.4, "PBEsol": 199.45}, "shifts": [{"from": "free BCl3's Cl bonded to B", "eV": {"r²SCAN": -2.88, "RPBE": -2.93, "PBEsol": -2.68}, "initial-state_part_in_r²SCAN_eV": 0.54, "final-state_part_in_r²SCAN_eV": -3.42}], "in_r²SCAN": {"bader_charge_without_and_with_the_hole_e": [-0.62, -0.1], "species'_gain_of_bader_electrons_with_the_hole": 0.55, "range_of_the_like_atoms'_initial-state_shifts_from_this_one_eV": [0.0, 0.08], "correction_for_the_hole's_images_already_included_eV": 0.0}}, {"line": "Cl 2p3/2", "atom": "Cl3", "which_is": "Cl in BCl, bonded to B", "atoms_like_it_with_itself": 1, "bond_lengths_ang": {"B": [1.77]}, "height_over_the_clean_face's_outermost_heavy_atom_ang": 3.3, "binding_energy_eV": {"r²SCAN": 198.63, "RPBE": 198.69, "PBEsol": 198.67}, "shifts": [{"from": "free BCl3's Cl bonded to B", "eV": {"r²SCAN": -3.61, "RPBE": -3.65, "PBEsol": -3.46}, "initial-state_part_in_r²SCAN_eV": -0.77, "final-state_part_in_r²SCAN_eV": -2.84}], "in_r²SCAN": {"bader_charge_without_and_with_the_hole_e": [-0.73, -0.09], "species'_gain_of_bader_electrons_with_the_hole": 0.82, "correction_for_the_hole's_images_already_included_eV": -0.05}}, {"line": "Mo 3d5/2", "atom": "Mo4", "which_is": "surface Mo bonded to 10 Mo, and to B and Cl of the species", "atoms_like_it_with_itself": 2, "bond_lengths_ang": {"Mo": "2.67 to 3.24", "species B": [2.19], "species Cl": [2.56]}, "height_over_the_clean_face's_outermost_heavy_atom_ang": 0.1, "binding_energy_eV": {"r²SCAN": 227.73, "RPBE": 227.72, "PBEsol": 227.72}, "shifts": [{"from": "the substrate's own line", "eV": {"r²SCAN": -0.16, "RPBE": -0.17, "PBEsol": -0.18}, "initial-state_part_in_r²SCAN_eV": -0.09, "final-state_part_in_r²SCAN_eV": -0.07}], "in_r²SCAN": {"bader_charge_without_and_with_the_hole_e": [0.26, -0.21], "range_of_the_like_atoms'_initial-state_shifts_from_this_one_eV": [0.0, 0.15], "correction_for_the_hole's_images_already_included_eV": 0.0}}, {"line": "Mo 3d5/2", "atom": "Mo5", "which_is": "surface Mo bonded to 10 Mo, and to Cl of the species", "atoms_like_it_with_itself": 4, "bond_lengths_ang": {"Mo": "2.60 to 3.16", "species Cl": [2.53]}, "height_over_the_clean_face's_outermost_heavy_atom_ang": 0.0, "binding_energy_eV": {"r²SCAN": 227.75, "RPBE": 227.73, "PBEsol": 227.74}, "shifts": [{"from": "the substrate's own line", "eV": {"r²SCAN": -0.14, "RPBE": -0.16, "PBEsol": -0.16}, "initial-state_part_in_r²SCAN_eV": 0.0, "final-state_part_in_r²SCAN_eV": -0.14}], "in_r²SCAN": {"bader_charge_without_and_with_the_hole_e": [0.13, -0.3], "range_of_the_like_atoms'_initial-state_shifts_from_this_one_eV": [-0.06, 0.03], "correction_for_the_hole's_images_already_included_eV": 0.0}}, {"line": "Mo 3d5/2", "atom": "Mo6", "which_is": "surface Mo bonded to 10 Mo, and to B of the species", "atoms_like_it_with_itself": 2, "bond_lengths_ang": {"Mo": "2.63 to 3.24", "species B": [2.19]}, "height_over_the_clean_face's_outermost_heavy_atom_ang": 0.0, "binding_energy_eV": {"r²SCAN": 227.66, "RPBE": 227.65, "PBEsol": 227.64}, "shifts": [{"from": "the substrate's own line", "eV": {"r²SCAN": -0.23, "RPBE": -0.24, "PBEsol": -0.26}, "initial-state_part_in_r²SCAN_eV": -0.2, "final-state_part_in_r²SCAN_eV": -0.03}], "in_r²SCAN": {"bader_charge_without_and_with_the_hole_e": [0.1, -0.38], "range_of_the_like_atoms'_initial-state_shifts_from_this_one_eV": [0.0, 0.19], "correction_for_the_hole's_images_already_included_eV": 0.0}}], "agreement_of_the_functionals": {"shifts_whose_sign_they_agree_on": 6, "shifts_whose_sign_they_disagree_on": 0, "their_mean_span": "0.18 eV, or 8% of the shifts' mean size"}, "clean_face's_top_atoms'_binding_energies_in_r²SCAN_eV": ["Mo bonded to 10 Mo, 0.0 Å deep: 227.71", "Mo bonded to 14 Mo, 2.1 Å deep: 228.03"], "structure": {"about": "In Å, with z along the outward normal. The atoms with lines are numbered, and the rest of the species and the slab's nearest atoms follow.", "cell_ang": [[10.891, 0.0, 0.0], [-3.63, 10.268, 0.0], [0.0, 0.0, 20.0]], "atoms": ["B1 0.00 0.00 0.00", "Cl2 2.50 2.21 0.41", "Cl3 -0.05 -0.04 1.77", "Mo4 0.99 1.31 -1.45", "Mo5 2.76 3.86 -1.49", "Mo6 -0.87 -1.34 -1.51", "Cl 3.18 -2.21 0.42", "Mo 3.79 1.23 -1.49", "Mo 1.76 -1.24 -1.43", "Mo -1.68 1.23 -1.43", "Mo 4.59 -1.28 -1.47", "Mo 2.79 -3.86 -1.47", "Mo 1.95 6.33 -1.50", "Mo 1.90 2.57 -3.66", "Mo -1.76 -2.60 -3.68", "Mo 3.69 5.14 -3.67", "Mo 0.05 -0.02 -3.68", "Mo 0.07 -3.88 -1.53", "Mo -3.60 -1.28 -1.52", "Mo 5.53 3.84 -1.53", "Mo -0.02 3.91 -1.51", "Mo 0.97 5.13 -3.64", "Mo 0.98 -2.59 -3.63", "Mo -2.65 -3.85 -1.53", "Mo -2.66 -0.02 -3.65", "Mo 2.79 -0.01 -3.62", "Mo 4.60 2.56 -3.64", "Mo -0.83 2.55 -3.64"]}, "run_times": ["the ground state of a slab in VASP, in PBEsol and then RPBE and then r²SCAN (68 atoms): 1,836 s on 16 vCPUs (Intel Xeon).", "a core hole of a slab in VASP, in PBEsol and then RPBE and then r²SCAN, 6 runs (68 atoms): 1,859 to 2,965 s each on 16 vCPUs (AMD EPYC, Intel Xeon)."]}